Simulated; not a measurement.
{"reaction": "[Ba(C₅H₇O₂)(H₂O)₇]⁺ + H₂O ⇌ [Ba(C₅H₇O₂)(OH)(H₂O)₇] + H⁺", "what": "Loss of a proton from Ba(II) with 1 × acetylacetonate, at a net charge of +1", "ligand": {"name": "acetylacetonate", "as_a_neutral_molecule": "C₅H₈O₂", "SMILES_without_its_movable_protons,_and_with_its_donors_numbered": "CC(=[O:1])[CH-:3]C(C)=[O:2]"}, "about": "An equilibrium in water at 25 °C and infinite dilution, of the sort that decides what wet etches, cleans and polishes dissolve and keep in solution. A complex here has one central atom, and is given in its lowest form found, with whatever number of bound waters that has. Ions and ligands are crossed to fill series, so many of these species would really precipitate, polymerise or react further, or form too slowly to be seen, and none of that is considered.", "series": ["Loss of a proton from M(II) with 1 × acetylacetonate, at a net charge of +1", "Loss of a proton from Ba(II) with 1 × L, at a net charge of +1", "Loss of a proton from Ba(II) with n × acetylacetonate, at a net charge of +2 − n", "Loss of a proton from Ba(II) with 1 × acetylacetonate, at a net charge of q"], "method": {"solvent": "There are two models of the water, both inside a continuum. The fuller one gives each solute 12 explicit outer waters, beyond any that are bound to its centre. The other has no outer waters. The continuum has no hydrogen bonds, and hydrates small or highly charged ions too weakly, so without outer waters a reaction that neutralises charge is often too favourable by many powers of ten.", "structures": "The learned potential OrbMol-v2, with a cheap continuum and corrections from DFT, searched the number of bound waters, the donors, the protons' places, the shape and the conformation. The lowest forms were then relaxed in B3LYP-D4 by PySCF, in C-PCM water with SMD's radii, with def2-SVP on H to F, def2-TZVP on heavier atoms (less the main groups' f functions), and diffuse functions on N, chalcogens and halogens. They were ranked by their free energy in ωB97M-V, the main method, less 8 kJ/mol for each bound water, which is our estimate of its gain from outer waters. The lowest was given outer waters, as were any close second and any likely form with one or two more bound waters, which may last only among outer ones. The lowest of those was then taken, by that method and the potential's vibrations, or by DFT's own where those were in doubt. It's used in every method. The model with no outer waters uses the form from which that cluster was begun, which needn't be its own lowest. Except under its clusters, a species is described below as it is with no outer waters.", "outer_waters": "The learned potential searched about 250 arrangements of the outer waters on that form, and B3LYP-D4 relaxed the whole of the likeliest cluster in which the solute keeps its protons and ligands. Its vibrations are from one-sided differences of DFT's forces, less the potential's estimate of their anharmonic error. A solute X has the chemical potential of X(H₂O)₁₂, less that of (H₂O)₁₂ at a twelfth of the liquid's concentration. One minimum so stands for the liquid's many arrangements. Bound waters may come off as it relaxes, which leaves more than 12 outer ones, and those further ones are subtracted at water's own chemical potential. The solute's conformation isn't searched again among the waters, so it may keep an inner hydrogen bond that they would really open. A free ligand, or an ion with only water's ligands, usually has the mean of two or three independent searches. Any CCSD(T) value with outer waters is ωB97M-V's, plus what CCSD(T) changes in the reaction without them, in which each proton is for this counted as H₃O⁺ less H₂O. There is none if a species has another form among the waters.", "free_energies": "All methods share the terms for nuclear motion: a rigid rotor with B3LYP-D4's unscaled harmonic vibrations, from differences of its forces, with Grimme's free-rotor entropy for modes under about 100 cm⁻¹. Small imaginary wavenumbers, which waters' nearly free turns often give, count as real. The terms include the spin's multiplicity and the symmetry number, which for a complex and its clusters is that of its donors on the nearest ideal polyhedron, halved if it's chiral and its ligand isn't. A linear complex has the whole molecule's, if that is larger. Other forms, conformers and orbital degeneracy aren't counted. Solutes are at 1 mol/L, and water is the pure liquid.", "energies": "Final energies are single points by PySCF, in the def2-TZVPD basis with density fitting, in SMD's continuum of water at 25 °C, with SMD18's radii for Br and I and at least 2 Å for each metal. Elements past Kr have def2's scalar-relativistic core potentials, and there is no other relativity, no spin–orbit coupling and no counterpoise correction. The second continuum is C-PCM, with 1.2 times the van der Waals radii (1.32 Å for H, and at least 2.4 Å for metals) and no surface tensions. The values in a vacuum are on the same structures. There most ions with two or more negative charges don't bind their last electrons, which only the basis holds in. Ba's radius in SMD is set to 2.68 Å, from Mantina and colleagues (doi:10.1021/jp8111556), in place of PySCF's default of 2.49 Å.", "water": "With outer waters, a water molecule's chemical potential is the step from (H₂O)₁₂ to (H₂O)₁₃, by the means of about 16 searches of each. Without them, it's that of one molecule in the continuum, at 55.34 mol/L.", "protons": "With outer waters, the proton's chemical potential is calculated, as the step from (H₂O)₁₂ to H⁺(H₂O)₁₂. Without them it isn't calculated: its hydration free energy is −1112.5 kJ/mol, which Tissandier and colleagues derived from measurements (as given by Kelly, Cramer and Truhlar, J. Phys. Chem. B 111, 408).", "properties": "Charges, spins and Wiberg's bond orders are of ωB97M-V's orbitals in SMD, in intrinsic atomic orbitals that are built on the free atoms' Hartree–Fock orbitals. The frontier levels are that calculation's too, where the lowest empty one is often a diffuse state, and the dipole is about the centre of mass.", "tests": "Of 464 species that were searched again with twice the starts, 13 came out over 14 kJ/mol lower with outer waters, which is 2.5 powers of ten in a constant, and 13 as much higher. The largest fall was 25 kJ/mol. Of 925 searches of outer waters on ions that had several, 1 ended over 25 kJ/mol above their middle one, or the lower of two. Such a stray is left out, but wouldn't be noticed in a complex with a ligand, which nearly always has only one. In 189 reactions with no outer waters, ωB97M-V/def2-QZVPPD was 2.9 kJ/mol from the main method on average (4.2% of their free energies' mean size). In 189 reactions with no outer waters, ωB97M-V by Psi4 was 0.9 kJ/mol from the main method on average (1.3% of their free energies' mean size).", "runs": "The runs below include those on rival forms, whose warnings needn't apply to the forms that are used."}, "no_value_with_outer_waters": "No cluster of [Ba(C₅H₇O₂)(OH)(H₂O)₇] lasted in DFT: in 5 attempts, a hydroxide or hydronium ion split off.", "results": [{"model": "with no outer waters", "equation": "[Ba(C₅H₇O₂)(H₂O)₇]⁺ + H₂O ⇌ [Ba(C₅H₇O₂)(OH)(H₂O)₇] + H⁺", "known_error": "Against 184 pKa values of complexes and oxoacids that were measured, or follow from measured constants, ωB97M-V's values with no outer waters were 3.7 powers of ten off on average (61% of their mean size), with a mean error of −1.6. The other methods' average misses were: PBE0-D3(BJ) 3.7, r²SCAN-D4 3.6, LC-ωPBE-D3(BJ) 3.8, CCSD(T) 4.3 (on 98). Between like-charged cases that differ only in the ion or the ligand, the 1583 changes were off by 91% of their measured mean size, and 87% of the 1256 of a power of ten or more had the right sign. Within one oxidation state, the 564 changes were off by 118% of their measured mean size, and 85% of the 363 of a power of ten or more had the right sign. The check of ωB97M-V, whose marks were 2 powers of ten, 50% and 85%, was missed. For the 50 with this case's charges, the mean error was −2.6, with a standard deviation of 3.1. For the 4 with this ion, the mean error was −2.1. Too few have this ligand to give an error for those.", "pKa": {"ωB97M-V": 15.3, "PBE0-D3(BJ)": 16.9, "r²SCAN-D4": 14.2, "LC-ωPBE-D3(BJ)": 18.4}, "agreement": "The 4 methods agree in sign, and span 4.2, or 27% of ωB97M-V's value. They share the structures and the model of the water, whose errors aren't in that spread.", "in_another_continuum": {"ωB97M-V in C-PCM": 13.9}}], "free_energy's_parts_kJ_per_mol": {"ωB97M-V energy in a vacuum": 994.7, "ωB97M-V SMD solvation": 198.3, "the protons' cited hydration": -1112.5, "B3LYP-D4 nuclear motion, with spin and symmetry": 7.1, "total with no outer waters": 87.6}, "species": [{"species": "[Ba(C₅H₇O₂)(H₂O)₇]⁺", "spin": "singlet", "coordination_number": 9, "shape": "distorted capped square antiprismatic", "bonds_to_the_centre": [{"donor": "carbonyl O of C₅H₇O₂", "B3LYP-D4_lengths_Å": [2.702, 2.737], "ωB97M-V_bond_orders": [0.05, 0.05]}, {"donor": "H₂O", "B3LYP-D4_lengths_Å": [2.818, 2.82, 2.863, 2.881, 2.901, 2.951, 2.999], "ωB97M-V_bond_orders": [0.04, 0.04, 0.04, 0.04, 0.04, 0.03, "under 0.03"]}], "ωB97M-V_charges_e": {"Ba": 1.82, "C₅H₇O₂": -0.88, "H₂O, on average": 0.01}, "most_positive_proton": {"on": "O", "ωB97M-V_charge_e": 0.424, "B3LYP-D4_bond_length_Å": 0.97}, "ωB97M-V_levels_eV": {"highest filled": -8.484, "lowest empty": 0.296}, "ωB97M-V_dipole_D": 11.7, "ωB97M-V_SMD_solvation_energy_kJ_per_mol": -303.9, "B3LYP-D4_zero_point_energy_kJ_per_mol": 718.2, "symmetry_number": 1, "searched": {"relaxations by the learned potential": 220, "constitutions ranked by DFT": 32, "forms that DFT began to relax": 9}, "other_forms": [{"form": "[Ba(C₅H₇O₂)(H₂O)₆]⁺", "spin": "singlet", "shape": "dodecahedral", "donors": {"carbonyl O of C₅H₇O₂": 2, "H₂O": 6}, "free_energy_above_it_with_no_outer_waters_kJ_per_mol": {"ωB97M-V": -6.3, "PBE0-D3(BJ)": -7.4, "r²SCAN-D4": -4.2, "LC-ωPBE-D3(BJ)": -10.8}}, {"form": "[Ba(C₅H₇O₂)(H₂O)₅]⁺", "spin": "singlet", "shape": "pentagonal bipyramidal", "donors": {"carbonyl O of C₅H₇O₂": 2, "H₂O": 5}, "free_energy_above_it_with_no_outer_waters_kJ_per_mol": {"ωB97M-V": -5.5, "PBE0-D3(BJ)": -8.7, "r²SCAN-D4": -1.2, "LC-ωPBE-D3(BJ)": -13.8}}], "B3LYP-D4_harmonic_wavenumbers_cm⁻¹": "8 14 26 34 35 39 47 51 56 61 65 70 74 78 81 83 93 104 107 111 116 120 135 143 151 160 169 172 182 184 188 192 195 200 205 222 228 230 240 262 296 300 305 321 360 375 378 411 470 528 529 542 582 646 677 690 797 941 944 1023 1024 1028 1036 1220 1265 1353 1355 1395 1425 1426 1430 1456 1536 1552 1573 1574 1575 1576 1584 1590 1612 3028 3029 3102 3104 3146 3146 3204 3477 3652 3680 3724 3766 3767 3769 3822 3827 3828 3829 3843 3848 3848", "B3LYP-D4_atoms_Å": "Ba 0.000 0.000 0.000; C 1.369 -1.379 -4.585; C 1.134 -1.600 -3.104; O 1.189 -0.579 -2.356; C 0.870 -2.925 -2.664; C 0.731 -3.364 -1.328; C 0.520 -4.841 -1.075; O 0.769 -2.610 -0.301; H 0.644 -0.637 -4.960; H 1.283 -2.300 -5.176; H 2.374 -0.950 -4.729; H 0.837 -3.695 -3.434; H 0.494 -5.435 -1.998; H -0.427 -4.981 -0.527; H 1.327 -5.217 -0.424; O -0.103 2.295 1.928; O -1.926 -1.205 -1.742; O 2.594 1.106 0.016; O 1.197 -0.099 2.640; O -0.637 2.202 -1.639; O -2.474 1.055 1.032; O -1.188 -2.237 1.513; H -0.489 -2.729 1.025; H -2.024 1.684 1.625; H 2.162 -0.141 2.733; H -0.879 3.084 -1.316; H -1.513 -1.916 -2.262; H 2.892 1.842 0.572; H 0.459 1.771 2.530; H -0.194 2.359 -2.486; H 0.855 -0.677 3.340; H -0.997 -2.382 2.452; H 0.299 3.175 1.890; H -2.739 -1.599 -1.392; H 3.113 1.181 -0.800; H -3.100 0.574 1.595", "forms_compared_with_outer_waters": {"about": "Each is from its own search, and as DFT left it. Their free energies are by ωB97M-V and the learned potential's vibrations, and are unsure by about 10 kJ/mol. ", "forms": [{"form": "[Ba(C₅H₇O₂)(H₂O)₇]⁺", "spin": "singlet", "shape": "capped square antiprismatic", "donors": {"carbonyl O of C₅H₇O₂": 2, "H₂O": 7}, "free_energy_kJ_per_mol": 0}, {"form": "[Ba(C₅H₇O₂)(H₂O)₆]⁺", "spin": "singlet", "shape": "dodecahedral", "donors": {"carbonyl O of C₅H₇O₂": 2, "H₂O": 6}, "free_energy_kJ_per_mol": 21}]}, "its_clusters_with_outer_waters": [{"hydrogen_bonds_given_to_the_outer_waters": 11, "hydrogen_bonds_taken_from_them": 9, "ωB97M-V_charge_on_them_e": 0.08, "B3LYP-D4_bonds_to_the_centre_Å": {"carbonyl O of C₅H₇O₂": [2.77, 2.771], "H₂O": [2.853, 2.86, 2.892, 2.912, 2.916, 2.958, 3.028]}, "ωB97M-V_chemical_potential_less_that_with_no_outer_waters_kJ_per_mol": -5.9}], "the_first_cluster's_B3LYP-D4_atoms_Å": "Ba 0.000 0.000 0.000; C 1.929 -1.569 -4.389; C 1.421 -1.760 -2.976; O 1.527 -0.773 -2.180; C 0.865 -3.019 -2.640; C 0.429 -3.440 -1.369; C -0.099 -4.845 -1.204; O 0.456 -2.714 -0.316; H 1.406 -0.718 -4.854; H 1.791 -2.462 -5.011; H 3.000 -1.312 -4.359; H 0.811 -3.756 -3.442; H -0.076 -5.424 -2.136; H -1.137 -4.794 -0.833; H 0.492 -5.366 -0.434; O -0.014 2.118 2.065; O -1.775 -0.591 -2.163; O 2.692 0.984 0.391; O 1.071 -0.927 2.545; O -0.123 2.477 -1.412; O -2.639 0.967 0.775; O -1.727 -2.202 1.159; H -0.955 -2.715 0.832; H -2.695 0.972 1.755; H 1.630 -1.710 2.314; H -0.953 2.940 -1.154; H -1.352 -0.999 -2.933; H 2.783 1.221 1.338; H 0.853 2.081 2.529; H -0.166 2.363 -2.393; H 0.332 -1.254 3.105; H -1.645 -2.131 2.134; H -0.127 3.038 1.781; H -2.415 -1.270 -1.821; H 2.758 1.834 -0.103; H -3.490 0.605 0.442; O 2.561 -2.952 1.452; H 1.824 -3.037 0.806; H 3.221 -2.396 0.974; O -4.914 0.140 -0.597; H -4.603 0.679 -1.370; H -5.820 0.423 -0.408; O -1.311 -1.519 3.814; H -1.504 -1.919 4.675; H -1.654 -0.592 3.849; O -2.582 3.302 -0.586; H -2.900 4.100 -0.139; H -2.659 2.557 0.063; O 4.215 -1.254 -0.003; H 3.733 -0.396 0.096; H 5.094 -1.095 0.370; O -2.088 1.074 3.494; H -1.303 1.554 3.129; H -2.485 1.660 4.156; O 2.452 3.239 -1.129; H 2.665 4.159 -0.915; H 1.464 3.171 -1.173; O 2.378 1.330 3.132; H 1.975 0.424 3.127; H 2.863 1.427 3.964; O -3.583 1.505 -2.565; H -3.265 2.244 -2.008; H -2.869 0.828 -2.511; O 0.095 1.997 -4.106; H 1.063 1.838 -3.959; H 0.049 2.775 -4.681; O -3.535 -2.245 -0.916; H -3.000 -2.288 -0.091; H -4.170 -1.513 -0.761; O 2.653 1.435 -3.299; H 2.304 0.625 -2.844; H 2.741 2.107 -2.593"}, {"species": "[Ba(C₅H₇O₂)(OH)(H₂O)₇]", "spin": "singlet", "coordination_number": 10, "shape": "distorted bicapped square antiprismatic", "bonds_to_the_centre": [{"donor": "carbonyl O of C₅H₇O₂", "B3LYP-D4_lengths_Å": [2.695, 2.816], "ωB97M-V_bond_orders": [0.06, 0.03]}, {"donor": "H₂O", "B3LYP-D4_lengths_Å": [2.84, 2.89, 2.895, 2.905, 2.919, 2.943, 2.953], "ωB97M-V_bond_orders": [0.04, 0.04, 0.04, 0.04, 0.04, 0.03, 0.03]}, {"donor": "OH", "B3LYP-D4_lengths_Å": [3.362], "ωB97M-V_bond_orders": ["under 0.03"]}], "ωB97M-V_charges_e": {"Ba": 1.82, "C₅H₇O₂": -0.84, "H₂O, on average": -0.06, "OH": -0.58}, "most_positive_proton": {"on": "O", "ωB97M-V_charge_e": 0.42, "B3LYP-D4_bond_length_Å": 0.97}, "ωB97M-V_levels_eV": {"highest filled": -8.502, "lowest empty": 0.377}, "ωB97M-V_dipole_D": 11.11, "ωB97M-V_SMD_solvation_energy_kJ_per_mol": -136.4, "B3LYP-D4_zero_point_energy_kJ_per_mol": 761.2, "symmetry_number": 1, "searched": {"relaxations by the learned potential": 220, "constitutions ranked by DFT": 32, "forms that DFT began to relax": 8}, "B3LYP-D4_harmonic_wavenumbers_cm⁻¹": "19 24 31 32 42 54 58 72 73 80 89 91 96 99 107 111 118 123 128 140 143 145 149 154 165 167 179 182 200 217 225 243 243 248 288 290 300 303 307 314 316 362 370 375 384 410 453 479 511 523 525 567 573 584 647 677 701 801 837 926 938 942 945 1015 1023 1023 1028 1036 1218 1266 1352 1355 1393 1424 1425 1428 1454 1536 1560 1571 1581 1585 1607 1613 1618 1647 3028 3030 3066 3078 3090 3102 3105 3146 3147 3204 3213 3474 3603 3729 3820 3821 3822 3822 3823 3823 3828 3828", "B3LYP-D4_atoms_Å": "Ba 0.000 0.000 0.000; C 4.572 1.185 -1.772; C 3.622 0.511 -0.808; O 2.501 0.128 -1.287; C 4.022 0.351 0.535; C 3.299 -0.304 1.569; C 3.964 -0.441 2.922; O 2.132 -0.783 1.452; H 4.071 2.060 -2.219; H 4.803 0.490 -2.597; H 5.508 1.506 -1.297; H 5.014 0.720 0.794; H 3.328 0.037 3.686; H 4.033 -1.510 3.184; H 4.967 0.004 2.956; O -2.363 -0.721 -1.617; O -1.312 0.361 2.582; O 0.478 1.440 -2.466; O 1.296 2.354 0.917; O 1.033 -2.180 -1.592; O -3.246 -0.225 0.847; O -2.115 2.046 0.058; O -1.538 -2.251 1.005; H -2.731 1.307 0.339; H -4.176 -0.299 1.103; H 2.266 2.274 0.915; H 1.810 -1.604 -1.738; H -1.366 1.271 2.909; H -1.739 -2.959 0.375; H 1.389 1.076 -2.379; H -2.666 -0.060 -2.256; H 0.702 -2.397 -2.477; H 1.119 3.217 0.512; H -2.341 -1.650 0.995; H -2.445 2.342 -0.803; H -2.894 -0.550 -0.786; H -2.180 0.196 2.111; H 0.150 1.118 -3.319"}], "run_times": ["a search by a learned potential (OrbMol-v2, with a cheap continuum), with single points and forces by B3LYP-D4 in C-PCM water in PySCF, 2 runs (38 to 42 atoms): 1,574 to 1,748 s each on 16 vCPUs (AMD EPYC, Intel Xeon).", "relaxation of the likeliest forms by B3LYP-D4 in C-PCM water, in PySCF, 2 runs (38 to 39 atoms): 1,428 to 3,956 s each on 16 vCPUs (AMD EPYC).", "a search by a learned potential (OrbMol-v2, with a cheap continuum), with single points by B3LYP-D4 in C-PCM water in PySCF (3 atoms): 18 s on 8 vCPUs (AMD EPYC).", "relaxation of the likeliest forms by B3LYP-D4 in C-PCM water, in PySCF (3 atoms): 17 s on 4 vCPUs (AMD EPYC).", "vibrations by B3LYP-D4 in C-PCM water, in PySCF (3 atoms): 5 s on 4 vCPUs (AMD EPYC).", "def2-TZVPD single points in PySCF, in four functionals in SMD water, and in ωB97M-V also in C-PCM and a vacuum (3 atoms): 11 s on 4 vCPUs (AMD EPYC).", "def2-TZVPD single points in PySCF, in four functionals in SMD water, and in ωB97M-V also in C-PCM and a vacuum, 6 runs (30 to 38 atoms): 808 to 2,217 s each on 8 vCPUs (AMD EPYC, Intel Xeon).", "vibrations by B3LYP-D4 in C-PCM water, in PySCF, 2 runs (36 to 38 atoms): 1,542 to 1,854 s each on 32 vCPUs (AMD EPYC).", "vibrations by B3LYP-D4 in C-PCM water, in PySCF, 2 runs (30 to 33 atoms): 1,284 to 2,499 s each on 16 vCPUs (Intel Xeon).", "a search of outer waters by a learned potential (OrbMol-v2, with a cheap continuum), 3 runs (69 to 74 atoms): 1,276 to 1,806 s each on 32 vCPUs (AMD EPYC, Intel Xeon).", "relaxation with outer waters by B3LYP-D4 in C-PCM water, in PySCF, 3 runs (69 to 74 atoms): 882 to 1,977 s each on 32 vCPUs (AMD EPYC, Intel Xeon).", "def2-TZVPD single points in PySCF, in three functionals in SMD water, 2 runs (69 to 72 atoms): 2,694 to 3,270 s each on 32 vCPUs (Intel Xeon).", "vibrations with outer waters by B3LYP-D4 in C-PCM water, in PySCF, 5 runs (72 atoms): 2,785 to 7,285 s each on 32 vCPUs (AMD EPYC, Intel Xeon)."]}